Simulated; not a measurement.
{"series": "Ir adatoms on faces of Al", "what_changes": "the face", "about": "These values are gathered from the members' own records, and the series may have further members that aren't given here. A pair of members is compared in the methods that have both. The methods disagree on it if two put it in opposite orders, each by more than any stated margin, and it's otherwise too close to tell if one is within that margin. Signs are counted likewise. A percentage is null where the mean size is within the margin. Agreement between methods doesn't show that they're right.", "quantities": [{"quantity": "adsorption energy, in eV", "methods_and_checks": ["Plane-wave PAW in the DFT code. Sites and paths were searched on a learned potential that was corrected to each member's first method, and were converged in every semilocal one, while any hybrid's values are single points. An adsorption energy is from the clean slab and the free atom, and is negative where the atom binds. Against 26 measured adsorption energies of metal atoms, nearly all on metals, r²SCAN+rVV10's median error is 26% (0.53 eV; always guessing the measured median gives 15%), and it binds too strongly in 21. That misses our mark of 10%."], "members": [{"member": "Al(100)", "note": "Its own record lists a doubt, and the adatom is only metastable on the surface.", "r²SCAN+rVV10": -8.893, "PBEsol": -9.747, "RPBE": -8.14}, {"member": "Al(110)", "note": "Its own record lists a doubt, and the adatom is only metastable on the surface. A rearranged structure has an adsorption energy of -9.23 eV in r²SCAN+rVV10.", "r²SCAN+rVV10": -8.477, "PBEsol": -9.272, "RPBE": -7.681}, {"member": "Al(111)", "note": "Its own record lists a doubt, and the adatom is only metastable on the surface. A rearranged structure has an adsorption energy of -8.39 eV in r²SCAN+rVV10.", "r²SCAN+rVV10": -6.72, "PBEsol": -7.561, "RPBE": -6.231}], "agreement": {"margin": 0.02, "all methods": {"on_each_member's_sign": {"agree": 3, "disagree": 0}, "on_each_pair's_order": {"agree": 3, "disagree": 0}}, "PBEsol against r²SCAN+rVV10": {"on_each_member's_sign": {"agree": 3, "disagree": 0}, "on_each_pair's_order": {"agree": 3, "disagree": 0}, "mean_difference": -0.83, "mean_absolute_difference_as_percent_of_the_mean_size": 10.3, "mean_absolute_difference_in_changes_between_members_as_percent_of_their_mean_size": 2.7}, "RPBE against r²SCAN+rVV10": {"on_each_member's_sign": {"agree": 3, "disagree": 0}, "on_each_pair's_order": {"agree": 3, "disagree": 0}, "mean_difference": 0.679, "mean_absolute_difference_as_percent_of_the_mean_size": 8.5, "mean_absolute_difference_in_changes_between_members_as_percent_of_their_mean_size": 14.1}}}, {"quantity": "barrier for exchange with a surface atom, in eV", "methods_and_checks": ["Plane-wave PAW in the DFT code. Sites and paths were searched on a learned potential that was corrected to each member's first method, and were converged in every semilocal one, while any hybrid's values are single points. In an exchange the adatom takes a surface atom's place, and that atom becomes the adatom. On flat faces, mostly of metals, r²SCAN+rVV10's barriers have a median error of 26% against 87 measurements, which misses our mark of 20%."], "members": [{"member": "Al(110)", "note": "Its own record lists a doubt, and the adatom is only metastable on the surface. A rearranged structure has an adsorption energy of -9.23 eV in r²SCAN+rVV10.", "r²SCAN+rVV10": 0.5, "PBEsol": 0.424, "RPBE": 0.435}, {"member": "Al(111)", "note": "Its own record lists a doubt, and the adatom is only metastable on the surface. A rearranged structure has an adsorption energy of -8.39 eV in r²SCAN+rVV10.", "r²SCAN+rVV10": 0.259, "PBEsol": 0.19, "RPBE": 0.226}], "agreement": {"margin": 0.02, "all methods": {"on_each_member's_sign": {"agree": 2, "disagree": 0}, "on_each_pair's_order": {"agree": 1, "disagree": 0}}, "PBEsol against r²SCAN+rVV10": {"on_each_member's_sign": {"agree": 2, "disagree": 0}, "on_each_pair's_order": {"agree": 1, "disagree": 0}, "mean_difference": -0.0725, "mean_absolute_difference_as_percent_of_the_mean_size": 19.1, "mean_absolute_difference_in_changes_between_members_as_percent_of_their_mean_size": 2.9}, "RPBE against r²SCAN+rVV10": {"on_each_member's_sign": {"agree": 2, "disagree": 0}, "on_each_pair's_order": {"agree": 1, "disagree": 0}, "mean_difference": -0.049, "mean_absolute_difference_as_percent_of_the_mean_size": 12.9, "mean_absolute_difference_in_changes_between_members_as_percent_of_their_mean_size": 13.3}}}]}